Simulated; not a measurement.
{"step": "AlCl2F* → AlClF* + Cl*", "face": "IrAl(110)", "about": "Part of a network of reactions for the thermal atomic layer deposition of IrAl on itself. The slab was cut from the crystal at rev-vdW-DF2's lattice (a = 3.006 Å), and is 6.5 Å thick, with its lowest 50% of atoms held and Al and Ir outermost. In rev-vdW-DF2 it had the lowest surface energy, by only 1 to 3%, of 8 endings of 5 low-index faces that aren't polar, each in its smallest cell, at chemical potentials midway between those of the film's equilibria with its two neighbouring solids. In rev-vdW-DF2's tests of this slab with Cl, CO and an adatom, a finer k-mesh than the energies' moved an energy of adsorption by up to 0.04 eV (2.2%), a wider cell (where the site was the same) by 0.02 eV (1.0%), and more held layers by 0.08 eV (4.1%), where the percentages are of those energies' mean size.", "method": "Plane-wave PAW DFT in our DFT code. rev-vdW-DF2 made the structures and vibrations, from starts that learned potentials proposed, and r²SCAN+rVV10, optB88-vdW and RPBE are single points on those structures. optB88-vdW is close kin to rev-vdW-DF2, so their agreement shows little, and RPBE has no dispersion, so it binds large fragments too weakly. A star marks what is adsorbed. Each fragment is alone in its cell on a clean face, where a film that grows is crowded and rough. Energies are electronic, with no zero-point energy unless they say so. The slab is Al32Ir32, with its lowest 32 atoms held, in a cell of 1.02 nm² by 22.5 Å, with a dipole correction. Its k-mesh is 2×2 shifted for structures and 3×3 for energies, which are extrapolated from a Gaussian smearing of 0.2 eV. Each energy had a search for lower electronic states. rev-vdW-DF2's also tested for a magnet, and the other methods have spin only where it found one. Wavenumbers are with the slab held still, so by the reduced mass the stretch of a bond to one of its atoms is too low, by up to about half where that atom is much the lighter. Reactants and products are each at their lowest found, and apart, from runs that aren't among those timed here. Free molecules and solids were relaxed in rev-vdW-DF2 too, in cells and meshes of their own, and each method has one cutoff for them and the slab. Atoms count as bonded within 1.22 times the sum of their covalent radii plus 0.1 Å, and hollows of different stacking aren't told apart.", "search": "The learned potential PET-MAD began 18 scans and 40 guesses with the bonds half made, and refined the lowest, which it also tried at 24 other places. Another learned potential climbed from 32 copies of the lowest tops. DFT tried 4 of the lowest paths, and a lower one may exist. Moves between sites and conformers are taken to be faster than the step. One calculator jumped between all these structures, which is the likely cause of any warning on its trajectory's energy.", "known_errors": ["Against 15 barriers of small molecules on Ru, Rh, Ir and NiAl, derived from measurements (three are those of functionals that match molecular beams, one of them RPBE), the mean absolute error was 0.41 eV (46% of the mean size) in rev-vdW-DF2, 0.50 (55%) in r²SCAN+rVV10, 0.35 (39%) in optB88-vdW and 0.16 (18%) in RPBE. On average rev-vdW-DF2 put the 7 from the gas 0.56 eV (77%) too low, the 5 splittings on the surface 0.29 eV (31%) too low and the 3 recombinations 0.28 eV (22%) too high. In rev-vdW-DF2, 29 differences between them of over 0.2 eV (0.87 on average) were 58% off, and 86% had the right sign. So rev-vdW-DF2 missed our pass mark (0.2 eV and 25%, with differences under 50% off and 85% right in sign). RPBE met it. Trends between faces are barely tested. No measured case had a halogen, a precursor or a large ligand, or was on Mo or a silicide.", "In all 26 whole reactions that were checked against tabulated enthalpies (of metal halides, carbonyls and RuO₄), all four methods put the way from the gaseous precursor to the film too far uphill, by a mean 1.6 to 1.9 eV a molecule (47% to 57% of the mean size). Their spread doesn't show this error, and how it's shared among the steps is unknown.", "A random 162 steps were searched again on PET-MAD alone, about three times as hard and from another seed. In rev-vdW-DF2 its top was over 0.1 eV lower (about 14% of a typical barrier) in 24, and that much higher in 11. Only 10 of the lower ones were converged saddles that lead to the products, and those were at most 0.5 eV lower.", "As a test of the program alone, VASP made r²SCAN+rVV10 single points on the same structures for 1099 steps of smaller fragments without spin. Its barriers differed from our DFT code's by a mean 0.004 eV (0.6% of their mean size), and by at most 0.03."], "outcome": "The top is a saddle that was converged on DFT's forces, with a negative curvature along its mode. DFT relaxations from its two sides gave the structures before and after it. Those could stop at 0.05 eV/Å, so either may be a shelf and no true minimum.", "top_above_the_reactants_eV": {"rev-vdW-DF2": 0.35, "r²SCAN+rVV10": 0.34, "optB88-vdW": 0.38, "RPBE": 0.42, "range": "0.08 eV, 21% of their mean size (0.04 eV without RPBE)"}, "top_above_the_free_molecule_eV": {"rev-vdW-DF2": -1.86, "r²SCAN+rVV10": -2.16, "optB88-vdW": -1.86, "RPBE": -0.89, "range": "1.27 eV, 75% of their mean size (0.30 eV without RPBE)", "signs": "agree"}, "reaction_energy_eV": {"rev-vdW-DF2": 0.03, "r²SCAN+rVV10": 0.06, "optB88-vdW": 0.08, "RPBE": 0.06, "range": "0.05 eV, of values near zero (0.05 eV without RPBE)", "signs": "too near zero to tell"}, "rates": {"about": "By transition-state theory, at kT/h over the highest in free energy of the top and the two sides, with no tunnelling, diffusion or count of equivalent paths. Where two fragments meet, a constant is per site, and is to be multiplied by both coverages. The adsorbate's atoms vibrate harmonically on a rigid slab, with imaginary modes and those under 50 cm⁻¹ raised to that, which understates the entropy of what is loosely bound.", "°C": [200, 300, 400], "forward": {"rev-vdW-DF2_zero_point_change_to_the_top_eV": -0.01, "rev-vdW-DF2_prefactor_over_the_top_at_300_°C_per_s": "3.4e+12", "log10_rate_constant_per_s": {"rev-vdW-DF2": [8.9, 9.6, 10.0], "r²SCAN+rVV10": [9.0, 9.6, 10.1], "optB88-vdW": [8.6, 9.3, 9.8], "RPBE": [8.2, 8.9, 9.5], "range": [0.8, 0.7, 0.6], "range_without_RPBE": [0.4, 0.3, 0.3]}}, "backward": {"rev-vdW-DF2_zero_point_change_to_the_top_eV": 0.0, "rev-vdW-DF2_prefactor_over_the_top_at_300_°C_per_s": "1.2e+12", "log10_rate_constant_per_s": {"rev-vdW-DF2": [8.7, 9.3, 9.7], "r²SCAN+rVV10": [9.0, 9.6, 9.9], "optB88-vdW": [8.9, 9.4, 9.8], "RPBE": [8.2, 8.9, 9.4], "range": [0.8, 0.7, 0.5], "range_without_RPBE": [0.3, 0.3, 0.2]}}, "from_the_gas": {"about": "Of an ideal gas that is trapped at every collision, and then either leaves or takes this step, on 15 sites a nm².", "collisions_per_site_and_s_at_10_Pa": [7500.0, 6800.0, 6300.0], "log10_chance_per_collision": {"rev-vdW-DF2": [0.0, 0.0, 0.0], "r²SCAN+rVV10": [0.0, 0.0, 0.0], "optB88-vdW": [0.0, 0.0, 0.0], "RPBE": [0.0, 0.0, 0.0], "range": [0.0, 0.0, 0.0], "range_without_RPBE": [0.0, 0.0, 0.0]}}}, "in_rev-vdW-DF2": {"apart": {"AlCl2F*": "Al to 1 Al and 1 Ir; Cl to 1 Ir; F to 1 Al", "AlClF*": "Al to 2 Al and 2 Ir; F to 1 Al", "Cl*": "Cl to 2 Al and 1 Ir"}, "along_the_path": {"before": {"eV_against_the_top_on_the_structures_mesh": -0.02, "parting_Al1–Cl3_Å": 2.52, "bonded": "Al to 2 Al and 1 Ir; Cl to 1 Al and 1 Ir; F to 1 Al"}, "top": {"eV_against_the_top_on_the_structures_mesh": 0.0, "parting_Al1–Cl3_Å": 3.0, "bonded": "Al to 1 Al and 1 Ir; Cl to 1 Al and 1 Ir; F to 1 Al"}, "after": {"eV_against_the_top_on_the_structures_mesh": -0.31, "parting_Al1–Cl3_Å": 4.37, "bonded": "Al to 2 Al and 2 Ir; Cl to 1 Al and 2 Ir; F to 1 Al"}}, "at_the_top": {"bonds_to_the_slab_Å": {"Al1–Ir(s)": [2.38], "Al1–Al(s)": [2.82], "Cl3–Al(s)": [2.4], "Cl3–Ir(s)": [2.56], "F4–Al(s)": [1.96]}, "own_bonds_Å": {"Al1–Cl2": 2.09, "Al1–F4": 1.78}, "bader_charge_e": -0.2, "bader_charges_e": {"Al1": 2.18, "Cl2": -0.8, "Cl3": -0.64, "F4": -0.95}, "work_function_eV": {"clean": 5.22, "with_it": 5.53}, "d_band_centre_of_the_bonded_atoms_when_clean_eV": -1.69, "largest_move_of_a_slab_atom_Å": 0.15, "wavenumbers_cm-1": "20i 58 68 94 125 149 204 220 229 295 535 594", "structure_Å": "Al1 0.00 0.00 2.08; Cl2 0.25 -0.66 4.05; Cl3 -2.97 0.43 1.95; F4 -0.35 1.75 2.01; Al(s) -0.59 1.89 0.07; Ir(s) 0.28 -0.66 -0.19; Al(s) -2.29 -0.74 -0.03; Ir(s) -3.30 1.76 -0.21"}}, "notes": ["No barrier was sought between the gas and its adsorbed state."], "run_times": ["a search for a fragment's poses with the learned potential PET-MAD (68 atoms): 244 s on 16 vCPUs (AMD EPYC).", "a search for a step's saddles with the learned potential PET-MAD (68 atoms): 638 s on 16 vCPUs (Intel Xeon).", "rev-vdW-DF2 search for a saddle and its ends in our DFT code, with the learned potential PET-MAD choosing the steps, 2 runs (68 atoms): 213 to 824 s each on 16 vCPUs (AMD EPYC, Intel Xeon).", "rev-vdW-DF2 relaxation of a slab in our DFT code (64 atoms): 18 s on 16 vCPUs (AMD EPYC).", "rev-vdW-DF2 single point on a slab in our DFT code, with a search for lower electronic states, 3 runs (64 to 68 atoms): 18 to 306 s each on 16 vCPUs (AMD EPYC, Intel Xeon).", "r²SCAN+rVV10 single point on a slab in our DFT code, with a search for lower electronic states, 2 runs (64 to 68 atoms): 67 to 274 s each on 16 vCPUs (AMD EPYC, Intel Xeon).", "optB88-vdW single point on a slab in our DFT code, with a search for lower electronic states, 2 runs (64 to 68 atoms): 24 to 45 s each on 16 vCPUs (AMD EPYC, Intel Xeon).", "RPBE single point on a slab in our DFT code, with a search for lower electronic states, 2 runs (64 to 68 atoms): 18 to 21 s each on 16 vCPUs (AMD EPYC).", "searches for saddles and their ends with a learned potential, and not DFT (68 atoms): 13 s on one shared H100.", "rev-vdW-DF2 force constants of an adsorbate by finite differences in our DFT code (68 atoms): 489 s on 16 vCPUs (Intel Xeon)."]}